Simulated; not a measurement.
{"material": "amorphous Si₃₄Ge₃₃Se₃₃", "family": "infrared chalcogenide glasses", "design": {"base": "Se", "second": "Ge", "second_percent": 33, "third": "Si", "third_percent": 34, "fourth": null, "fourth_percent": 0}, "nominal_atomic_percent": {"Ge": 33.0, "Se": 33.0, "Si": 34.0}, "method": "One cell of this glass, which learned potentials quenched from the melt and DFT then relaxed. One cell's values scatter about the glass's. The melts were cooled under a load, which was chosen to bring six trial glasses near their measured densities. So fast a quench leaves more disorder than a real glass has, and the composition may really crystallise or unmix. VASP then calculated the cells in r²SCAN+rVV10 at one k-point, without spin. A cell counts as relaxed if no force is over 0.15 eV/Å. A learned potential proposes how the ions follow a strain or a field, and directions in which it slides are pinned. That can leave one cell's modulus a fifth too high. The moduli are Voigt's averages, an upper bound. Neighbours are counted within 0.4 Å of the sum of their covalent radii but not across four-membered rings, and their means are over the atoms. The mean bond length averages each kind of bond's median. The formation energy is from the elements' crystals and molecules, whose runs had their own cutoff and k-meshes, with no correction. The electrons' responses are plain r²SCAN's. The spectrum is of independent electrons on a finer mesh, with the empty bands raised by HSE06's shift. Tauc's line is fitted where α is 100,000 to 400,000 per cm. The index is at 1550 nm, from that spectrum alone. The index leaves out the defects' absorption, below the Tauc gap or under 0.25 eV in r²SCAN. A nearly gapless cell's index can be a fifth from the others'.", "check_against_measurements": {"summary": "Against measurements on chalcogenide films and glasses, this method's mean error, and its root-mean-square error in a change, were: density 3% low and 4% (32 cases, and 1 with no value); Young's modulus 14% low and 20% (32 cases); index 7% high and 11% (18 cases); dielectric constant κ 4% high and 24% (8 cases, and 2 with no value); Tauc gap 22% low and 29% (27 cases). Over amorphous materials of all sorts, they were 1% high and 2% for 50 bond lengths, and 1% high and 13% for 53 coordination numbers. Between like materials the Tauc gap did no better than predicting no change. There were too few cases to judge dielectric constant κ. No formation energy or thermal conductivity was compared.", "properties": {"density": {"bar": "met", "least_change_taken_as_resolved": "10%"}, "Young's modulus": {"bar": "missed, with an error in a change of 20%, against a bar of 13% and 44% for predicting no change", "least_change_taken_as_resolved": "22%"}, "refractive index": {"bar": "missed, with an error in a change of 11%, against a bar of 3.5% and 22% for predicting no change", "least_change_taken_as_resolved": "13%"}, "mean bond length": {"bar": "missed, with an error in a change of 2.7% among films, against a bar of 2% and 22% for predicting no change", "least_change_taken_as_resolved": "4%"}, "mean coordination number": {"bar": "missed, with an error in a change of 13% (15% among films), against a bar of 10% and 69% for predicting no change", "least_change_taken_as_resolved": "17%"}}, "failed": {"Tauc gap, between like materials": "an error in a change of 29%, against a bar of 9% and 24% for predicting no change"}}, "atoms_in_the_cell": {"Ge": 33, "Se": 33, "Si": 34}, "density_g_per_cm3": 3.87, "youngs_modulus_gpa": 48.185, "mean_coordination": 3.34, "mean_bond_length_angstrom": 2.401, "formation_energy_ev_per_atom": -0.036, "static_dielectric_constant": 12.596, "refractive_index": 3.322, "tauc_gap_ev": 1.168, "bulk_modulus_gpa": 32.885, "shear_modulus_gpa": 19.185, "electronic_dielectric_constant": 10.141, "hse06_gap_between_levels_at_gamma_ev": 1.118, "failures": [], "structure_from_the_learned_potential": {"cubic_cell_side_angstrom": 13.686, "positions_angstrom": {"Ge": [[7.445, 8.951, 6.533], [12.434, 0.111, 0.028], [2.321, 0.631, 5.821], [8.422, 13.495, 5.773], [8.122, 12.515, 13.32], [10.875, 4.414, 5.512], [11.154, 3.541, 12.723], [9.881, 11.39, 0.991], [11.809, 8.035, 10.147], [1.668, 12.041, 4.905], [3.076, 9.54, 11.251], [4.349, 6.476, 0.392], [6.65, 10.95, 8.025], [6.851, 9.761, 1.897], [6.61, 2.399, 1.118], [5.001, 2.81, 5.018], [8.364, 1.619, 4.136], [0.698, 0.999, 12.44], [6.606, 4.861, 4.623], [6.116, 12.92, 6.626], [4.687, 10.754, 9.724], [8.549, 10.726, 11.481], [10.696, 12.052, 3.216], [1.297, 10.135, 1.039], [13.565, 4.479, 9.398], [7.007, 10.192, 4.301], [5.843, 5.583, 12.276], [13.096, 2.805, 11.259], [10.267, 10.793, 8.456], [5.242, 4.74, 8.832], [8.284, 1.246, 13.304], [4.541, 1.087, 6.816], [1.4, 12.24, 2.427]], "Se": [[0.887, 8.132, 7.837], [2.664, 2.615, 4.459], [8.179, 5.874, 12.268], [12.359, 10.48, 3.951], [2.261, 6.364, 12.863], [12.274, 7.984, 12.517], [9.799, 9.897, 6.215], [4.692, 3.572, 11.752], [1.204, 8.281, 2.537], [3.955, 4.619, 1.804], [7.65, 4.522, 1.837], [9.618, 8.704, 9.483], [9.63, 4.634, 9.161], [8.288, 3.413, 5.784], [11.384, 6.461, 6.852], [4.973, 12.78, 11.289], [8.976, 9.141, 0.97], [3.104, 11.874, 8.218], [0.072, 3.455, 7.223], [8.051, 2.095, 11.061], [0.75, 2.471, 1.839], [8.347, 12.143, 9.283], [3.829, 1.812, 9.033], [3.604, 6.561, 4.337], [10.212, 6.069, 3.795], [10.787, 11.76, 11.189], [3.032, 5.331, 7.625], [11.373, 5.263, 0.649], [10.308, 0.434, 7.16], [5.185, 6.887, 10.297], [6.338, 6.083, 7.016], [11.728, 1.275, 9.985], [4.184, 9.151, 6.919]], "Si": [[13.511, 0.362, 2.11], [5.288, 11.786, 4.645], [5.241, 13.161, 2.747], [3.182, 13.474, 9.844], [4.286, 6.946, 6.434], [12.193, 0.287, 5.808], [4.375, 2.979, 0.247], [0.291, 1.172, 7.107], [12.608, 11.429, 8.059], [3.315, 8.634, 3.327], [9.971, 4.445, 2.265], [3.437, 9.934, 13.588], [13.394, 9.981, 12.912], [11.592, 5.827, 9.013], [1.549, 6.345, 9.153], [13.327, 13.573, 9.01], [6.159, 1.528, 3.283], [9.233, 4.018, 11.325], [13.071, 11.764, 5.727], [4.359, 12.044, 13.542], [6.343, 11.956, 1.051], [10.259, 2.13, 2.656], [4.73, 8.652, 1.397], [0.967, 10.641, 11.026], [13.473, 9.592, 9.268], [3.262, 13.372, 1.443], [2.916, 7.216, 10.871], [11.737, 0.578, 3.564], [11.755, 11.575, 13.233], [10.536, 1.628, 0.333], [8.963, 11.469, 4.72], [3.454, 10.378, 4.969], [1.113, 13.045, 10.755], [2.391, 1.609, 0.448]]}}, "structure_relaxed_by_dft": {"cubic_cell_side_angstrom": 13.674, "positions_angstrom": {"Ge": [[7.414, 8.998, 6.499], [12.423, 0.144, 0.034], [2.308, 0.599, 5.81], [8.396, 13.505, 5.791], [8.063, 12.478, 13.278], [10.874, 4.439, 5.521], [11.177, 3.557, 12.731], [9.835, 11.434, 0.999], [11.869, 8.064, 10.135], [1.646, 12.016, 4.899], [3.155, 9.602, 11.349], [4.43, 6.424, 0.385], [6.567, 10.913, 8.047], [6.82, 9.741, 1.883], [6.605, 2.397, 1.099], [4.955, 2.828, 4.982], [8.35, 1.633, 4.145], [0.722, 0.998, 12.425], [6.535, 4.889, 4.541], [6.089, 12.874, 6.635], [4.492, 9.902, 9.214], [8.484, 10.673, 11.443], [10.686, 12.129, 3.209], [1.236, 10.17, 1.108], [13.575, 4.496, 9.432], [7.036, 10.194, 4.268], [5.866, 5.577, 12.229], [13.119, 2.808, 11.264], [10.266, 10.814, 8.412], [5.24, 4.77, 8.843], [8.287, 1.227, 13.305], [4.536, 1.047, 6.777], [1.369, 12.296, 2.454]], "Se": [[1.002, 8.198, 7.887], [2.627, 2.51, 4.345], [8.222, 5.844, 12.304], [12.312, 10.491, 3.938], [2.307, 6.229, 12.917], [12.393, 7.971, 12.506], [9.793, 9.878, 6.21], [4.72, 3.549, 11.691], [1.06, 8.258, 2.534], [3.971, 4.584, 1.821], [7.641, 4.547, 1.872], [9.674, 8.703, 9.444], [9.655, 4.643, 9.146], [8.24, 3.463, 5.759], [11.465, 6.477, 6.859], [5.0, 12.996, 11.513], [8.987, 9.148, 0.985], [3.116, 11.755, 8.241], [0.062, 3.451, 7.235], [8.096, 2.083, 11.048], [0.727, 2.567, 1.753], [8.288, 12.098, 9.255], [3.906, 1.677, 9.03], [3.249, 6.477, 4.391], [10.216, 6.118, 3.811], [10.736, 11.77, 11.183], [3.023, 5.33, 7.686], [11.397, 5.299, 0.683], [10.285, 0.507, 7.174], [5.162, 6.949, 10.327], [6.261, 6.113, 6.958], [11.758, 1.267, 9.972], [4.207, 9.175, 6.613]], "Si": [[13.51, 0.443, 2.12], [5.307, 11.788, 4.58], [5.265, 13.194, 2.735], [3.346, 13.295, 9.926], [4.194, 6.909, 6.376], [12.177, 0.295, 5.835], [4.381, 2.964, 0.205], [0.31, 1.169, 7.122], [12.635, 11.423, 8.058], [3.205, 8.526, 3.252], [9.976, 4.489, 2.279], [3.371, 9.906, 0.028], [13.364, 10.033, 12.928], [11.62, 5.839, 9.023], [1.57, 6.387, 9.218], [13.373, 13.543, 9.019], [6.162, 1.558, 3.281], [9.258, 4.016, 11.315], [13.054, 11.752, 5.726], [4.28, 12.04, 13.52], [6.275, 11.936, 1.032], [10.244, 2.167, 2.684], [4.711, 8.58, 1.422], [1.013, 10.655, 11.092], [13.529, 9.636, 9.3], [3.269, 13.378, 1.486], [2.885, 7.265, 10.987], [11.753, 0.653, 3.591], [11.706, 11.597, 13.212], [10.52, 1.649, 0.365], [8.982, 11.487, 4.724], [3.429, 10.387, 4.731], [1.202, 13.026, 10.754], [2.399, 1.602, 0.448]]}}, "run_times": ["melt and quench on a learned NEP in LAMMPS, and an anneal on PET-MAD-S 1.6, 6 runs (100 atoms): 849 to 1,333 s each on 4 vCPUs (AMD EPYC, Intel Xeon).", "r²SCAN+rVV10 relaxation in VASP, 6 runs (100 atoms): 274 to 587 s each on 16 vCPUs (AMD EPYC, Intel Xeon).", "r²SCAN response to a field in VASP, 4 runs (100 atoms): 1,047 to 2,305 s each on 16 vCPUs (AMD EPYC, Intel Xeon).", "r²SCAN+rVV10 force constants in VASP, 4 runs (100 atoms): 359 to 502 s each on 16 vCPUs (AMD EPYC, Intel Xeon).", "r²SCAN+rVV10 elastic constants in VASP, 6 runs (100 atoms): 547 to 1,816 s each on 16 vCPUs (AMD EPYC, Intel Xeon).", "HSE06 levels in VASP, 4 runs (100 atoms): 118 to 174 s each on 16 vCPUs (AMD EPYC).", "r²SCAN optical spectrum in VASP, 4 runs (100 atoms): 306 to 926 s each on 16 vCPUs (AMD EPYC, Intel Xeon)."]}